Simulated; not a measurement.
{"series": "OCCHCO* → CHCO* + CO*, on the clean faces of conductors", "what_changes": "the face", "about": "These values are gathered from the members' own records, and the series may have further members that aren't given here. A pair of members is compared in the methods that have both. The methods disagree on it if two put it in opposite orders, each by more than any stated margin, and it's otherwise too close to tell if one is within that margin. Signs are counted likewise. A percentage is null where the mean size is within the margin. Agreement between methods doesn't show that they're right.", "quantities": [{"quantity": "the reaction's energy, in eV", "methods_and_checks": ["Plane-wave PAW DFT. rev-vdW-DF2 made the structures and vibrations, from starts that learned potentials proposed, and r²SCAN+rVV10, optB88-vdW and RPBE are single points on those structures. optB88-vdW is close kin to rev-vdW-DF2, so their agreement shows little, and RPBE has no dispersion, so it binds large fragments too weakly. A star marks what is adsorbed. Each fragment is alone in its cell on a clean face, where a film that grows is crowded and rough. Energies are electronic, with no zero-point energy unless they say so. Against 9 binding energies of H, O and small molecules on Ru, Rh and Ir, derived from measurements, the mean absolute error was 0.33 eV (29% of the mean size) in rev-vdW-DF2, 0.49 (43%) in r²SCAN+rVV10, 0.33 (29%) in optB88-vdW and 0.29 (25%) in RPBE. In rev-vdW-DF2, all of them were too strong. RPBE's error is mostly that of NH₃ and two alkanes, which it binds too weakly or not at all. In rev-vdW-DF2, 7 differences between them of over 0.2 eV (0.61 on average) were 25% off, and 100% had the right sign. So rev-vdW-DF2 missed our pass mark (0.2 eV and 25%, with differences under 50% off and 85% right in sign). Trends between faces are barely tested. No measured case had a halogen, a precursor or a large ligand, or was on Mo or a compound."], "members": [{"member": "Co(0001)", "rev-vdW-DF2": -0.78, "r²SCAN+rVV10": -0.72, "optB88-vdW": -0.73, "RPBE": -0.91}, {"member": "Rh(100)", "rev-vdW-DF2": -0.97, "r²SCAN+rVV10": -0.96, "optB88-vdW": -0.96, "RPBE": -1.18}, {"member": "Ru(10-11)", "rev-vdW-DF2": -0.33, "r²SCAN+rVV10": -0.35, "optB88-vdW": -0.24, "RPBE": -0.44}], "agreement": {"margin": 0.05, "all methods but RPBE": {"on_each_member's_sign": {"agree": 3, "disagree": 0}, "on_each_pair's_order": {"agree": 3, "disagree": 0}}, "all methods": {"on_each_member's_sign": {"agree": 3, "disagree": 0}, "on_each_pair's_order": {"agree": 3, "disagree": 0}}, "r²SCAN+rVV10 against rev-vdW-DF2": {"on_each_member's_sign": {"agree": 3, "disagree": 0}, "on_each_pair's_order": {"agree": 3, "disagree": 0}, "mean_difference": 0.0167, "mean_absolute_difference_as_percent_of_the_mean_size": 4.3, "mean_absolute_difference_in_changes_between_members_as_percent_of_their_mean_size": 12.5}, "optB88-vdW against rev-vdW-DF2": {"on_each_member's_sign": {"agree": 3, "disagree": 0}, "on_each_pair's_order": {"agree": 3, "disagree": 0}, "mean_difference": 0.05, "mean_absolute_difference_as_percent_of_the_mean_size": 7.2, "mean_absolute_difference_in_changes_between_members_as_percent_of_their_mean_size": 12.5}, "RPBE against rev-vdW-DF2": {"on_each_member's_sign": {"agree": 3, "disagree": 0}, "on_each_pair's_order": {"agree": 3, "disagree": 0}, "mean_difference": -0.15, "mean_absolute_difference_as_percent_of_the_mean_size": 21.6, "mean_absolute_difference_in_changes_between_members_as_percent_of_their_mean_size": 15.6}}}, {"quantity": "the barrier, as the rise from the reactants to the highest of them, the top and the products, in eV", "methods_and_checks": ["Plane-wave PAW DFT. rev-vdW-DF2 made the structures and vibrations, from starts that learned potentials proposed, and r²SCAN+rVV10, optB88-vdW and RPBE are single points on those structures. optB88-vdW is close kin to rev-vdW-DF2, so their agreement shows little, and RPBE has no dispersion, so it binds large fragments too weakly. A star marks what is adsorbed. Each fragment is alone in its cell on a clean face, where a film that grows is crowded and rough. Energies are electronic, with no zero-point energy unless they say so. Against 15 barriers of small molecules on Ru, Rh, Ir and NiAl, derived from measurements (three are those of functionals that match molecular beams, one of them RPBE), the mean absolute error was 0.41 eV (46% of the mean size) in rev-vdW-DF2, 0.50 (55%) in r²SCAN+rVV10, 0.35 (39%) in optB88-vdW and 0.16 (18%) in RPBE. On average rev-vdW-DF2 put the 7 from the gas 0.56 eV (77%) too low, the 5 splittings on the surface 0.29 eV (31%) too low and the 3 recombinations 0.28 eV (22%) too high. In rev-vdW-DF2, 29 differences between them of over 0.2 eV (0.87 on average) were 58% off, and 86% had the right sign. So rev-vdW-DF2 missed our pass mark (0.2 eV and 25%, with differences under 50% off and 85% right in sign). RPBE met it. Trends between faces are barely tested. No measured case had a halogen, a precursor or a large ligand, or was on Mo or a silicide."], "members": [{"member": "Co(0001)", "rev-vdW-DF2": 0.45, "r²SCAN+rVV10": 0.51, "optB88-vdW": 0.47, "RPBE": 0.27}, {"member": "Rh(100)", "rev-vdW-DF2": 0.23, "r²SCAN+rVV10": 0.31, "optB88-vdW": 0.26, "RPBE": 0.07}, {"member": "Ru(10-11)", "rev-vdW-DF2": 0.94, "r²SCAN+rVV10": 1.06, "optB88-vdW": 0.92, "RPBE": 0.69}], "agreement": {"margin": 0.05, "all methods but RPBE": {"on_each_member's_sign": {"agree": 3, "disagree": 0}, "on_each_pair's_order": {"agree": 3, "disagree": 0}}, "all methods": {"on_each_member's_sign": {"agree": 3, "disagree": 0}, "on_each_pair's_order": {"agree": 3, "disagree": 0}}, "r²SCAN+rVV10 against rev-vdW-DF2": {"on_each_member's_sign": {"agree": 3, "disagree": 0}, "on_each_pair's_order": {"agree": 3, "disagree": 0}, "mean_difference": 0.0867, "mean_absolute_difference_as_percent_of_the_mean_size": 16.0, "mean_absolute_difference_in_changes_between_members_as_percent_of_their_mean_size": 8.5}, "optB88-vdW against rev-vdW-DF2": {"on_each_member's_sign": {"agree": 3, "disagree": 0}, "on_each_pair's_order": {"agree": 3, "disagree": 0}, "mean_difference": 0.01, "mean_absolute_difference_as_percent_of_the_mean_size": 4.3, "mean_absolute_difference_in_changes_between_members_as_percent_of_their_mean_size": 7.0}, "RPBE against rev-vdW-DF2": {"on_each_member's_sign": {"agree": 3, "disagree": 0}, "on_each_pair's_order": {"agree": 3, "disagree": 0}, "mean_difference": -0.197, "mean_absolute_difference_as_percent_of_the_mean_size": 36.4, "mean_absolute_difference_in_changes_between_members_as_percent_of_their_mean_size": 12.7}}}]}